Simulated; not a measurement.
{"property": "adsorption energy", "adsorbate": "O", "adsorbate_name": "oxygen atom", "adsorbate_formula": "O", "surface": "bare Ru(10-10)", "series": ["Adsorption of single atoms on bare Ru(10-10), changing the element"], "definition": "The energy of the slab with one adsorbate, less those of the relaxed clean slab and the free adsorbate, so that a negative one means binding. It has no zero-point, thermal or spin–orbit term.", "method": "Plane-wave PAW DFT in our DFT code, with a dipole correction and Gaussian smearing of 0.2 eV, extrapolated to none. r²SCAN+rVV10 relaxed the slabs at a cutoff of 570 eV with a Γ-centred 3×3 mesh. rev-vdW-DF2, vdW-DF2 and RPBE each relaxed the lowest structure and its references again, with no search of its own (so a looser form may be lower in it) and with the slab scaled to its own lattice, at 510 eV (570 for vdW-DF2). VASP 6.6.1 repeated the main single points at 600 eV, from two starts of the spins and with a free moment. Its slabs had real-space projectors, and each of their starts began with a rough run in RPBE. The free adsorbate is in a box, at Γ with 0.01 eV of smearing. Our DFT code's cutoffs are the middle of a smooth edge, and its single points have its search for lower electronic states. The slab's runs have no spin, though r²SCAN+rVV10 would lower the clean one's free energy at this smearing by 0.22 eV by making it magnetic, which is probably an artefact.", "slab": "The slab was cut from the bulk crystal, with 8 atomic layers. The lowest 4 are held at the bulk's places. Its cell has 64 Ru, and one adsorbate on one side, which is 1.09 per nm².", "search": "The learned potential PET-MAD with D3 and another learned potential proposed poses from 128 starts and 8 further moves. DFT took a few steps in 6 trials, and went on to relax 3. The search didn't look for reactions with the surface or for sites beneath it, which may lie lower. Starts were put in contact, so a barrier may lie between the gas and a structure here.", "known_errors": "Against 21 measured energies of atoms, CH₃, CO and NO on late transition metals, most at a higher coverage than ours, r²SCAN+rVV10 failed our check. It missed them by 0.55 eV on average (23% of their mean), always binding too strongly, and changes between like cases by 0.14 eV (38%). The other methods' errors in the energies were 20% in rev-vdW-DF2, 8% in vdW-DF2 and 8% in RPBE. For CO and NO alone r²SCAN+rVV10's error was 51%, and it put CO on another site on 4 of 5 metals where it is measured on top. Against the RPA on its own structures, on Cu, Ru, Mo and TiN, r²SCAN+rVV10 bound molecules more strongly by 0.42 eV on average (44%, in 38 cases), and atoms and radicals by 0.45 eV (12%, in 17). rev-vdW-DF2 did so by 21% and 13%. In 70 random cases, two searches that were at least as thorough as this one differed by over 0.05 eV in five (by up to 1.2 eV, or about 50%), and in a sixth only one of them found a minimum with the molecule whole. So a lower structure is missed in a few per cent or more. In 25 cases, 1.3 to 2 times the area moved the energy by 0.02 eV on average (1%), and 0.19 at most. On ten metallic faces two more held layers moved CO's and O's energies by 0.06 eV on average (2%), and by 0.13 at most.", "doubts": ["Some of these results are doubtful; see the notes after them."], "adsorption_energy_eV": {"r²SCAN+rVV10": -5.77, "rev-vdW-DF2": -5.96, "vdW-DF2": -5.42, "RPBE": -5.32, "r²SCAN+rVV10 in VASP": null}, "why_null": {"r²SCAN+rVV10 in VASP": "VASP's clean slab ended magnetic, and so in another state."}, "the_same_from_half_of_O2_eV": {"r²SCAN+rVV10": -2.93, "rev-vdW-DF2": -2.88, "vdW-DF2": -2.73, "RPBE": -2.42, "r²SCAN+rVV10 in VASP": null}, "in_r²SCAN+rVV10": {"geometry": {"about": "A bond here is a distance within 0.4 Å of the sum of two covalent radii, or 0.3 Å with H.", "binding": "It is bonded to 3 Ru of the surface, in a hollow with no atom of the next layer beneath it.", "bonds_to_the_surface": {"adsorbate O to surface Ru": {"ang": [2.0, 2.01, 2.03], "bond_index_ICOBI": [0.48, 0.48, 0.46]}}, "height_of_its_lowest_O_over_the_outermost_Ru_ang": 1.06, "largest_move_in_the_slab_but_for_H_ang": {"Ru": 0.06}, "shortest_distance_to_its_periodic_images_ang": 10.07}, "parts_of_the_energy_eV": {"straining_the_slab": 0.09, "joining_the_two_in_those_shapes": -5.86}, "rVV10's_term_within_the_whole_eV": -0.12, "bader_charges_e": {"net_on_the_adsorbate's_atoms": -0.89, "at_its_closest_bonds_before_and_after": {"surface Ru": [-0.06, 0.22]}}, "work_function_clean_and_covered_eV": [4.83, 4.97], "d_band_centre_of_the_clean_site_from_the_fermi_level_eV": {"Ru": -1.62}, "moments_muB": {"free_adsorbate": 2.0, "clean_slab": 0.0, "slab_with_the_adsorbate": 0.0, "of_which_on_the_adsorbate_by_hirshfeld": 0.0}, "vibrations": {"about": "Harmonic and unscaled. The slab is fixed but for atoms bonded to the adsorbate (unless 6.5 or more times as heavy as their partner), so some modes are partly the slab's. The zero-point change is with all of it fixed. The adsorbed list has only modes with over 12% of their kinetic energy on the adsorbate. Modes against the surface are rough, and those under 100 cm⁻¹ aren't listed.", "adsorbed_per_cm": [559], "change_of_zero_point_energy_on_adsorption_eV": 0.07}, "other_relaxed_structures": [{"binding": "It is bonded to 2 Ru of the surface.", "closest_bonds": ["adsorbate O to surface Ru, 1.89 Å", "adsorbate O to surface Ru, 1.89 Å"], "energy_from_the_same_zero_eV": -5.69}, {"binding": "It is bonded to 4 Ru of the surface.", "closest_bonds": ["adsorbate O to surface Ru, 2.03 Å", "adsorbate O to surface Ru, 2.03 Å"], "energy_from_the_same_zero_eV": -5.66}], "structure": {"about": "In Å, from the slab's nearest atom, with z along the outward normal.", "cell_ang": [[10.788, 0.0, 0.0], [-5.394, 8.504, 0.0], [0.0, 0.0, 25.0]], "adsorbate": ["O -1.34 1.09 1.02"], "nearest_atoms_of_the_slab": ["Ru 0.00 0.00 0.00", "Ru -2.69 0.00 0.00", "Ru -1.34 2.14 -0.71", "Ru 1.38 2.17 -0.73", "Ru -4.07 2.17 -0.73", "Ru -1.34 0.02 -2.30", "Ru 0.03 4.27 -0.05", "Ru -2.71 4.27 -0.05", "Ru -1.34 -2.11 -0.75", "Ru 2.69 0.03 -0.05"]}}, "as_the_other_functionals_relaxed_it": {"rev-vdW-DF2": {"lattice_longer_by_percent": 0.5, "bond_from_its_O_to_Ru_ang": 2.02}, "vdW-DF2": {"lattice_longer_by_percent": 3.6, "bond_from_its_O_to_Ru_ang": 2.02}, "RPBE": {"lattice_longer_by_percent": 1.4, "bond_from_its_O_to_Ru_ang": 2.03}}, "orbital_levels_from_the_vacuum_eV": {"about": "An empty level within 1.2 eV of the vacuum is left out.", "r²SCAN+rVV10": {"free_adsorbate": {"highest_filled": -7.89, "lowest_empty": -5.43}}}, "notes_on_the_results": {"doubts": ["In VASP, the clean slab may be in another magnetic state, since its two starts of the spins ended at different energies."]}, "runs_below": "They are those on the slab with its adsorbate, and any that ran out of memory. The references' had like inputs, and are left out with their warnings. The first steps were stopped after six on purpose, which our DFT code can call a failure.", "run_times": ["relaxations with a learned potential, and not DFT (65 atoms): 5 s on one shared H100.", "search for poses with the learned potential PET-MAD-S 1.6.0 and D3 (65 atoms): 257 s on 16 vCPUs (AMD EPYC).", "r²SCAN+rVV10 first steps from several poses in our DFT code, 2 runs (65 atoms): 806 to 1,247 s each on 8 vCPUs (AMD EPYC).", "r²SCAN+rVV10 relaxation in our DFT code (65 atoms): 318 s on 8 vCPUs (AMD EPYC).", "r²SCAN+rVV10 forces at displaced structures, for vibrations, in our DFT code (65 atoms): 3,695 s on 8 vCPUs (AMD EPYC).", "r²SCAN+rVV10 single point in our DFT code, 3 runs (65 atoms): 419 to 794 s each on 8 vCPUs (AMD EPYC).", "rev-vdW-DF2 relaxation in our DFT code (65 atoms): 266 s on 8 vCPUs (AMD EPYC).", "rev-vdW-DF2 single point in our DFT code (65 atoms): 99 s on 8 vCPUs (AMD EPYC).", "vdW-DF2 relaxation in our DFT code (65 atoms): 363 s on 8 vCPUs (AMD EPYC).", "vdW-DF2 single point in our DFT code (65 atoms): 117 s on 8 vCPUs (AMD EPYC).", "RPBE relaxation in our DFT code (65 atoms): 296 s on 8 vCPUs (AMD EPYC).", "RPBE single point in our DFT code (65 atoms): 62 s on 8 vCPUs (AMD EPYC)."]}